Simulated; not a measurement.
{"formula": "BaCo(SeO3)2", "space_group": "Pnma", "property": "infrared spectrum", "method": {"name": "r²SCAN+U (U = 2.3 eV on Co), from the harmonic vibrations at Γ and the Born charges, with those charges from Berry phases, and with the electronic permittivity in HSE06", "program": "dft", "known_error": "In our tests of r²SCAN on 200 measured infrared and Raman lines of 41 crystals, half of the frequencies were within 1.6% and nine in ten within 7%, soft ones worst, but no intensity was compared with a measurement; none of those tests was on a magnet."}, "notes": ["By symmetry, the optical modes are 18Ag + 12B1g + 18B2g + 12B3g, seen in Raman spectra alone; 17B1u + 11B2u + 17B3u, seen in infrared spectra alone; and 12Au, seen in neither.", "Only a few kinds of bond are examined in naming a mode's motion, so it may also stretch others.", "The magnetic order has less symmetry than the atoms, and the modes are averaged over its domains, so any splitting that it causes is left out.", "The lines are at their harmonic, transverse frequencies. Stability away from Γ wasn't calculated. Intensities are areas, averaged over directions and for a mole of the formula as it's written. A relative one has the largest as 100, and is null where symmetry forbids the line. Brackets give the direction of the field that is absorbed. Only the main shares of the kinetic energy are given.", "The remaining notes are on the crystal's structure and ground state.", "In our tests on oxides, the gap in r²SCAN with a U missed measured ones by 0.5 eV on average, and was about as often too wide as too narrow.", "r²SCAN+U can choose the wrong magnetic order, or give one to a crystal that really has none."], "caution": "Some of these results are doubtful; see the notes after them.", "values": {"infrared_active_lines": 45, "strongest_line_cm-1": 703, "its_intensity_km_per_mol": 1133, "total_intensity_km_per_mol": 4776, "highest_polar_longitudinal_frequency_cm-1": 828, "lines": [{"frequency_cm-1": 37, "symmetry": "Au", "relative_intensity": null, "raman_active": false, "kinetic_energy": "Ba 46%, O 38%"}, {"frequency_cm-1": 47, "symmetry": "B3u (∥ a)", "relative_intensity": 0, "raman_active": false, "kinetic_energy": "Ba 59%, Se 23%"}, {"frequency_cm-1": 48, "symmetry": "B3g", "relative_intensity": null, "raman_active": true, "kinetic_energy": "Ba 43%, Se 31%, O 20%"}, {"frequency_cm-1": 57, "symmetry": "B1g", "relative_intensity": null, "raman_active": true, "kinetic_energy": "Ba 43%, O 36%, Se 17%"}, {"frequency_cm-1": 61, "symmetry": "Au", "relative_intensity": null, "raman_active": false, "kinetic_energy": "Se 39%, O 35%, Co 18%", "motion": "shifts SeO₃ groups"}, {"frequency_cm-1": 62, "symmetry": "Ag", "relative_intensity": null, "raman_active": true, "kinetic_energy": "Ba 61%, Se 23%"}, {"frequency_cm-1": 63, "symmetry": "B2g", "relative_intensity": null, "raman_active": true, "kinetic_energy": "Ba 78%"}, {"frequency_cm-1": 69, "symmetry": "Ag", "relative_intensity": null, "raman_active": true, "kinetic_energy": "Ba 35%, Se 26%, O 22%"}, {"frequency_cm-1": 78, "symmetry": "B1u (∥ c)", "relative_intensity": 3, "raman_active": false, "kinetic_energy": "Ba 42%, Se 34%, O 20%"}, {"frequency_cm-1": 80, "symmetry": "B2u (∥ b)", "relative_intensity": 5, "raman_active": false, "kinetic_energy": "O 57%, Ba 35%"}, {"frequency_cm-1": 83, "symmetry": "Ag", "relative_intensity": null, "raman_active": true, "kinetic_energy": "Ba 47%, Se 32%, O 16%"}, {"frequency_cm-1": 86, "symmetry": "B3g", "relative_intensity": null, "raman_active": true, "kinetic_energy": "O 81%", "motion": "turns SeO₃ groups"}, {"frequency_cm-1": 86, "symmetry": "B2u (∥ b)", "relative_intensity": 0, "raman_active": false, "kinetic_energy": "Se 46%, O 42%", "motion": "shifts SeO₃ groups"}, {"frequency_cm-1": 90, "symmetry": "B2g", "relative_intensity": null, "raman_active": true, "kinetic_energy": "Ba 55%, Se 29%"}, {"frequency_cm-1": 93, "symmetry": "B1u (∥ c)", "relative_intensity": 1, "raman_active": false, "kinetic_energy": "Ba 75%, Se 15%"}, {"frequency_cm-1": 94, "symmetry": "B1g", "relative_intensity": null, "raman_active": true, "kinetic_energy": "O 54%, Ba 38%"}, {"frequency_cm-1": 99, "symmetry": "B2g", "relative_intensity": null, "raman_active": true, "kinetic_energy": "Se 45%, Ba 33%, O 17%", "motion": "shifts SeO₃ groups"}, {"frequency_cm-1": 100, "symmetry": "B1u (∥ c)", "relative_intensity": 2, "raman_active": false, "kinetic_energy": "Se 40%, Ba 29%, O 21%", "motion": "shifts SeO₃ groups"}, {"frequency_cm-1": 102, "symmetry": "B3u (∥ a)", "relative_intensity": 4, "raman_active": false, "kinetic_energy": "Ba 60%, Se 26%"}, {"frequency_cm-1": 102, "symmetry": "B3g", "relative_intensity": null, "raman_active": true, "kinetic_energy": "Se 34%, O 29%, Ba 19%"}, {"frequency_cm-1": 108, "symmetry": "Au", "relative_intensity": null, "raman_active": false, "kinetic_energy": "Ba 43%, O 38%, Se 20%"}, {"frequency_cm-1": 109, "symmetry": "B1g", "relative_intensity": null, "raman_active": true, "kinetic_energy": "O 72%, Ba 15%", "motion": "turns SeO₃ groups"}, {"frequency_cm-1": 109, "symmetry": "B3u (∥ a)", "relative_intensity": 0, "raman_active": false, "kinetic_energy": "Ba 37%, Se 30%, O 23%"}, {"frequency_cm-1": 111, "symmetry": "B3g", "relative_intensity": null, "raman_active": true, "kinetic_energy": "O 78%", "motion": "turns SeO₃ groups"}, {"frequency_cm-1": 115, "symmetry": "Ag", "relative_intensity": null, "raman_active": true, "kinetic_energy": "Se 57%, O 24%", "motion": "shifts SeO₃ groups"}, {"frequency_cm-1": 116, "symmetry": "B1g", "relative_intensity": null, "raman_active": true, "kinetic_energy": "Se 56%, O 31%", "motion": "shifts SeO₃ groups"}, {"frequency_cm-1": 119, "symmetry": "B2g", "relative_intensity": null, "raman_active": true, "kinetic_energy": "Se 44%, O 26%, Co 23%"}, {"frequency_cm-1": 119, "symmetry": "B2u (∥ b)", "relative_intensity": 1, "raman_active": false, "kinetic_energy": "O 48%, Se 32%, Ba 20%"}, {"frequency_cm-1": 125, "symmetry": "B1u (∥ c)", "relative_intensity": 0, "raman_active": false, "kinetic_energy": "Se 58%, O 23%", "motion": "shifts SeO₃ groups"}, {"frequency_cm-1": 133, "symmetry": "B2g", "relative_intensity": null, "raman_active": true, "kinetic_energy": "Se 55%, O 25%", "motion": "shifts SeO₃ groups"}, {"frequency_cm-1": 135, "symmetry": "B3g", "relative_intensity": null, "raman_active": true, "kinetic_energy": "Se 46%, O 39%", "motion": "shifts SeO₃ groups"}, {"frequency_cm-1": 135, "symmetry": "B3u (∥ a)", "relative_intensity": 2, "raman_active": false, "kinetic_energy": "Se 65%, O 26%", "motion": "shifts SeO₃ groups"}, {"frequency_cm-1": 140, "symmetry": "Ag", "relative_intensity": null, "raman_active": true, "kinetic_energy": "Ba 38%, Se 31%, O 17%"}, {"frequency_cm-1": 144, "symmetry": "Au", "relative_intensity": null, "raman_active": false, "kinetic_energy": "O 67%, Se 26%", "motion": "turns SeO₃ groups"}, {"frequency_cm-1": 148, "symmetry": "B3u (∥ a)", "relative_intensity": 0, "raman_active": false, "kinetic_energy": "Se 70%, O 25%", "motion": "shifts SeO₃ groups"}, {"frequency_cm-1": 158, "symmetry": "B2u (∥ b)", "relative_intensity": 0, "raman_active": false, "kinetic_energy": "O 92%", "motion": "turns SeO₃ groups"}, {"frequency_cm-1": 160, "symmetry": "B1u (∥ c)", "relative_intensity": 1, "raman_active": false, "kinetic_energy": "Se 59%, O 27%", "motion": "shifts SeO₃ groups"}, {"frequency_cm-1": 161, "symmetry": "Ag", "relative_intensity": null, "raman_active": true, "kinetic_energy": "Se 52%, O 27%, Co 20%", "motion": "shifts SeO₃ groups"}, {"frequency_cm-1": 161, "symmetry": "B1g", "relative_intensity": null, "raman_active": true, "kinetic_energy": "Se 49%, O 49%", "motion": "turns SeO₃ groups"}, {"frequency_cm-1": 164, "symmetry": "B2g", "relative_intensity": null, "raman_active": true, "kinetic_energy": "Se 59%, O 21%", "motion": "shifts SeO₃ groups"}, {"frequency_cm-1": 167, "symmetry": "B2g", "relative_intensity": null, "raman_active": true, "kinetic_energy": "Co 43%, Se 31%, O 23%"}, {"frequency_cm-1": 171, "symmetry": "Au", "relative_intensity": null, "raman_active": false, "kinetic_energy": "O 72%, Se 25%", "motion": "turns SeO₃ groups"}, {"frequency_cm-1": 171, "symmetry": "Ag", "relative_intensity": null, "raman_active": true, "kinetic_energy": "Se 60%, O 25%", "motion": "shifts SeO₃ groups"}, {"frequency_cm-1": 184, "symmetry": "B1u (∥ c)", "relative_intensity": 0, "raman_active": false, "kinetic_energy": "Co 51%, Se 27%, O 22%"}, {"frequency_cm-1": 188, "symmetry": "B3u (∥ a)", "relative_intensity": 0, "raman_active": false, "kinetic_energy": "Co 57%, Se 21%, O 21%"}, {"frequency_cm-1": 193, "symmetry": "B2u (∥ b)", "relative_intensity": 7, "raman_active": false, "kinetic_energy": "Co 54%, O 26%, Se 20%"}, {"frequency_cm-1": 197, "symmetry": "B3g", "relative_intensity": null, "raman_active": true, "kinetic_energy": "Co 45%, O 43%"}, {"frequency_cm-1": 198, "symmetry": "Au", "relative_intensity": null, "raman_active": false, "kinetic_energy": "Co 51%, O 30%, Se 19%"}, {"frequency_cm-1": 205, "symmetry": "B1g", "relative_intensity": null, "raman_active": true, "kinetic_energy": "Co 59%, O 25%"}, {"frequency_cm-1": 210, "symmetry": "B2g", "relative_intensity": null, "raman_active": true, "kinetic_energy": "Co 49%, O 31%, Se 19%"}, {"frequency_cm-1": 214, "symmetry": "B2u (∥ b)", "relative_intensity": 6, "raman_active": false, "kinetic_energy": "O 93%", "motion": "turns SeO₃ groups"}, {"frequency_cm-1": 214, "symmetry": "Au", "relative_intensity": null, "raman_active": false, "kinetic_energy": "O 82%, Co 16%", "motion": "turns SeO₃ groups"}, {"frequency_cm-1": 216, "symmetry": "B1u (∥ c)", "relative_intensity": 4, "raman_active": false, "kinetic_energy": "Co 56%, O 27%, Se 16%"}, {"frequency_cm-1": 216, "symmetry": "B3u (∥ a)", "relative_intensity": 1, "raman_active": false, "kinetic_energy": "Co 68%, Se 20%"}, {"frequency_cm-1": 218, "symmetry": "B3g", "relative_intensity": null, "raman_active": true, "kinetic_energy": "O 84%", "motion": "turns SeO₃ groups"}, {"frequency_cm-1": 220, "symmetry": "B1g", "relative_intensity": null, "raman_active": true, "kinetic_energy": "O 95%", "motion": "turns SeO₃ groups"}, {"frequency_cm-1": 222, "symmetry": "Ag", "relative_intensity": null, "raman_active": true, "kinetic_energy": "Co 68%, O 24%"}, {"frequency_cm-1": 245, "symmetry": "Ag", "relative_intensity": null, "raman_active": true, "kinetic_energy": "O 80%", "motion": "turns SeO₃ groups"}, {"frequency_cm-1": 249, "symmetry": "B2u (∥ b)", "relative_intensity": 30, "raman_active": false, "kinetic_energy": "O 80%, Co 19%", "motion": "turns SeO₃ groups"}, {"frequency_cm-1": 249, "symmetry": "Au", "relative_intensity": null, "raman_active": false, "kinetic_energy": "O 95%", "motion": "turns SeO₃ groups"}, {"frequency_cm-1": 255, "symmetry": "B1g", "relative_intensity": null, "raman_active": true, "kinetic_energy": "O 96%", "motion": "turns SeO₃ groups"}, {"frequency_cm-1": 256, "symmetry": "B3g", "relative_intensity": null, "raman_active": true, "kinetic_energy": "O 84%", "motion": "turns SeO₃ groups"}, {"frequency_cm-1": 269, "symmetry": "B2g", "relative_intensity": null, "raman_active": true, "kinetic_energy": "O 67%, Co 29%", "motion": "stretches Co–O"}, {"frequency_cm-1": 280, "symmetry": "B1u (∥ c)", "relative_intensity": 7, "raman_active": false, "kinetic_energy": "O 70%, Co 22%", "motion": "turns SeO₃ groups"}, {"frequency_cm-1": 283, "symmetry": "B3u (∥ a)", "relative_intensity": 29, "raman_active": false, "kinetic_energy": "O 76%, Co 20%", "motion": "stretches Co–O"}, {"frequency_cm-1": 292, "symmetry": "Ag", "relative_intensity": null, "raman_active": true, "kinetic_energy": "O 68%, Co 27%"}, {"frequency_cm-1": 328, "symmetry": "B1u (∥ c)", "relative_intensity": 5, "raman_active": false, "kinetic_energy": "O 78%, Co 17%", "motion": "turns SeO₃ groups"}, {"frequency_cm-1": 335, "symmetry": "B3u (∥ a)", "relative_intensity": 0, "raman_active": false, "kinetic_energy": "O 97%", "motion": "turns SeO₃ groups"}, {"frequency_cm-1": 337, "symmetry": "B2g", "relative_intensity": null, "raman_active": true, "kinetic_energy": "O 86%"}, {"frequency_cm-1": 354, "symmetry": "B3g", "relative_intensity": null, "raman_active": true, "kinetic_energy": "O 93%", "motion": "bends SeO₃ groups"}, {"frequency_cm-1": 357, "symmetry": "B2u (∥ b)", "relative_intensity": 0, "raman_active": false, "kinetic_energy": "O 93%", "motion": "bends SeO₃ groups"}, {"frequency_cm-1": 357, "symmetry": "B1g", "relative_intensity": null, "raman_active": true, "kinetic_energy": "O 93%", "motion": "bends SeO₃ groups"}, {"frequency_cm-1": 362, "symmetry": "Au", "relative_intensity": null, "raman_active": false, "kinetic_energy": "O 93%", "motion": "bends SeO₃ groups"}, {"frequency_cm-1": 365, "symmetry": "B1u (∥ c)", "relative_intensity": 0, "raman_active": false, "kinetic_energy": "O 89%", "motion": "bends SeO₃ groups"}, {"frequency_cm-1": 366, "symmetry": "Ag", "relative_intensity": null, "raman_active": true, "kinetic_energy": "O 89%", "motion": "bends SeO₃ groups"}, {"frequency_cm-1": 375, "symmetry": "B2g", "relative_intensity": null, "raman_active": true, "kinetic_energy": "O 86%", "motion": "bends SeO₃ groups"}, {"frequency_cm-1": 380, "symmetry": "B3u (∥ a)", "relative_intensity": 0, "raman_active": false, "kinetic_energy": "O 83%", "motion": "bends SeO₃ groups"}, {"frequency_cm-1": 391, "symmetry": "Ag", "relative_intensity": null, "raman_active": true, "kinetic_energy": "O 87%", "motion": "bends SeO₃ groups"}, {"frequency_cm-1": 395, "symmetry": "B2g", "relative_intensity": null, "raman_active": true, "kinetic_energy": "O 85%", "motion": "bends SeO₃ groups"}, {"frequency_cm-1": 400, "symmetry": "B1g", "relative_intensity": null, "raman_active": true, "kinetic_energy": "O 89%", "motion": "bends SeO₃ groups"}, {"frequency_cm-1": 400, "symmetry": "Au", "relative_intensity": null, "raman_active": false, "kinetic_energy": "O 89%", "motion": "bends SeO₃ groups"}, {"frequency_cm-1": 404, "symmetry": "B1u (∥ c)", "relative_intensity": 1, "raman_active": false, "kinetic_energy": "O 90%", "motion": "bends SeO₃ groups"}, {"frequency_cm-1": 406, "symmetry": "B3u (∥ a)", "relative_intensity": 0, "raman_active": false, "kinetic_energy": "O 91%", "motion": "bends SeO₃ groups"}, {"frequency_cm-1": 406, "symmetry": "B3g", "relative_intensity": null, "raman_active": true, "kinetic_energy": "O 87%", "motion": "bends SeO₃ groups"}, {"frequency_cm-1": 407, "symmetry": "B2u (∥ b)", "relative_intensity": 8, "raman_active": false, "kinetic_energy": "O 87%", "motion": "bends SeO₃ groups"}, {"frequency_cm-1": 484, "symmetry": "Ag", "relative_intensity": null, "raman_active": true, "kinetic_energy": "O 79%, Se 17%", "motion": "bends SeO₃ groups"}, {"frequency_cm-1": 485, "symmetry": "B3u (∥ a)", "relative_intensity": 12, "raman_active": false, "kinetic_energy": "O 78%, Se 16%", "motion": "bends SeO₃ groups"}, {"frequency_cm-1": 491, "symmetry": "B1u (∥ c)", "relative_intensity": 27, "raman_active": false, "kinetic_energy": "O 80%, Se 16%", "motion": "bends SeO₃ groups"}, {"frequency_cm-1": 494, "symmetry": "B2g", "relative_intensity": null, "raman_active": true, "kinetic_energy": "O 86%", "motion": "bends SeO₃ groups"}, {"frequency_cm-1": 501, "symmetry": "B3u (∥ a)", "relative_intensity": 7, "raman_active": false, "kinetic_energy": "O 83%, Se 15%", "motion": "bends SeO₃ groups"}, {"frequency_cm-1": 502, "symmetry": "B1u (∥ c)", "relative_intensity": 1, "raman_active": false, "kinetic_energy": "O 80%, Se 16%", "motion": "bends SeO₃ groups"}, {"frequency_cm-1": 510, "symmetry": "Ag", "relative_intensity": null, "raman_active": true, "kinetic_energy": "O 86%", "motion": "bends SeO₃ groups"}, {"frequency_cm-1": 517, "symmetry": "B2g", "relative_intensity": null, "raman_active": true, "kinetic_energy": "O 83%", "motion": "bends SeO₃ groups"}, {"frequency_cm-1": 678, "symmetry": "B2u (∥ b)", "relative_intensity": 33, "raman_active": false, "kinetic_energy": "O 80%, Se 19%", "motion": "stretches Se–O antisymmetrically"}, {"frequency_cm-1": 678, "symmetry": "Au", "relative_intensity": null, "raman_active": false, "kinetic_energy": "O 80%, Se 19%", "motion": "stretches Se–O antisymmetrically"}, {"frequency_cm-1": 691, "symmetry": "B3g", "relative_intensity": null, "raman_active": true, "kinetic_energy": "O 81%, Se 19%", "motion": "stretches Se–O antisymmetrically"}, {"frequency_cm-1": 691, "symmetry": "Ag", "relative_intensity": null, "raman_active": true, "kinetic_energy": "O 82%, Se 18%", "motion": "stretches Se–O antisymmetrically"}, {"frequency_cm-1": 693, "symmetry": "B1g", "relative_intensity": null, "raman_active": true, "kinetic_energy": "O 80%, Se 20%", "motion": "stretches Se–O antisymmetrically"}, {"frequency_cm-1": 697, "symmetry": "B1u (∥ c)", "relative_intensity": 26, "raman_active": false, "kinetic_energy": "O 82%, Se 18%", "motion": "stretches Se–O antisymmetrically"}, {"frequency_cm-1": 703, "symmetry": "B2u (∥ b)", "relative_intensity": 100, "raman_active": false, "kinetic_energy": "O 82%, Se 18%", "motion": "stretches Se–O antisymmetrically"}, {"frequency_cm-1": 705, "symmetry": "B3g", "relative_intensity": null, "raman_active": true, "kinetic_energy": "O 81%, Se 19%", "motion": "stretches Se–O antisymmetrically"}, {"frequency_cm-1": 713, "symmetry": "B3u (∥ a)", "relative_intensity": 52, "raman_active": false, "kinetic_energy": "O 82%, Se 18%", "motion": "stretches Se–O antisymmetrically"}, {"frequency_cm-1": 716, "symmetry": "Au", "relative_intensity": null, "raman_active": false, "kinetic_energy": "O 81%, Se 19%", "motion": "stretches Se–O antisymmetrically"}, {"frequency_cm-1": 717, "symmetry": "B1g", "relative_intensity": null, "raman_active": true, "kinetic_energy": "O 81%, Se 19%", "motion": "stretches Se–O antisymmetrically"}, {"frequency_cm-1": 739, "symmetry": "B2g", "relative_intensity": null, "raman_active": true, "kinetic_energy": "O 81%, Se 19%", "motion": "stretches Se–O antisymmetrically"}, {"frequency_cm-1": 755, "symmetry": "Ag", "relative_intensity": null, "raman_active": true, "kinetic_energy": "O 82%, Se 18%", "motion": "stretches Se–O antisymmetrically"}, {"frequency_cm-1": 762, "symmetry": "B1u (∥ c)", "relative_intensity": 13, "raman_active": false, "kinetic_energy": "O 86%", "motion": "stretches Se–O"}, {"frequency_cm-1": 770, "symmetry": "B2g", "relative_intensity": null, "raman_active": true, "kinetic_energy": "O 83%, Se 17%", "motion": "stretches Se–O antisymmetrically"}, {"frequency_cm-1": 771, "symmetry": "B3u (∥ a)", "relative_intensity": 0, "raman_active": false, "kinetic_energy": "O 86%", "motion": "stretches Se–O"}, {"frequency_cm-1": 792, "symmetry": "Ag", "relative_intensity": null, "raman_active": true, "kinetic_energy": "O 90%", "motion": "stretches Se–O symmetrically"}, {"frequency_cm-1": 797, "symmetry": "B2g", "relative_intensity": null, "raman_active": true, "kinetic_energy": "O 90%", "motion": "stretches Se–O symmetrically"}, {"frequency_cm-1": 800, "symmetry": "B1u (∥ c)", "relative_intensity": 16, "raman_active": false, "kinetic_energy": "O 90%", "motion": "stretches Se–O symmetrically"}, {"frequency_cm-1": 806, "symmetry": "B3u (∥ a)", "relative_intensity": 11, "raman_active": false, "kinetic_energy": "O 86%", "motion": "stretches Se–O"}, {"frequency_cm-1": 806, "symmetry": "Ag", "relative_intensity": null, "raman_active": true, "kinetic_energy": "O 90%", "motion": "stretches Se–O symmetrically"}, {"frequency_cm-1": 817, "symmetry": "B3u (∥ a)", "relative_intensity": 0, "raman_active": false, "kinetic_energy": "O 90%", "motion": "stretches Se–O"}, {"frequency_cm-1": 818, "symmetry": "B2g", "relative_intensity": null, "raman_active": true, "kinetic_energy": "O 90%", "motion": "stretches Se–O"}, {"frequency_cm-1": 820, "symmetry": "B1u (∥ c)", "relative_intensity": 2, "raman_active": false, "kinetic_energy": "O 85%", "motion": "stretches Se–O"}]}, "structure": {"cell": {"a": 15.088, "b": 5.497, "c": 7.28}, "sites": [["Ba", "4c", 0.1178, 0.25, 0.0759], ["Co", "4c", 0.3754, 0.25, 0.2066], ["Se", "4c", 0.0149, 0.25, 0.6285], ["Se", "4c", 0.2314, 0.25, 0.5323], ["O", "4c", 0.3429, 0.25, 0.4862], ["O", "4c", 0.4065, 0.25, 0.9281], ["O", "8d", 0.0242, 0.0117, 0.7791], ["O", "8d", 0.2262, 0.0094, 0.6789]], "relaxed_in": "r²SCAN+U (U = 2.3 eV on Co)", "starting_structure": "a calculated one from the Materials Project"}, "ground_state": {"method": "r²SCAN+U", "program": "dft", "energy_above_hull_meV_per_atom": 0, "magnetic_order": "antiferromagnetic"}, "notes_on_the_results": {"notes": ["The field's k-mesh was a little too coarse. So HSE06's response is corrected by half of the change that PBEsol+U shows from that mesh to a converged one, since HSE06's electronic permittivity changed by about that share in our tests. Uncorrected, the mean electronic permittivity is 3.33. In our tests HSE06's electronic permittivity was 5% below the measured one in MnO, and 7 to 25% below PBEsol+U's in four oxides.", "The Born charges, as means over directions and each element's atoms, are 2.78 for Ba, 2.38 for Co, 2.52 for Se and −1.70 for O. A line's dipole needn't follow from the mean Born charges, since their principal values run from 1.37 to 3.28 for Se and from −2.91 to −0.94 for O."]}, "run_times": {"this_property": ["r²SCAN+U finite-difference Γ-point phonons with their ground state (40 atoms, 18 k-points, spin-polarised): 88 min on 16 vCPUs (AMD EPYC).", "r²SCAN+U single point with Berry-phase polarisation, 61 runs (40 atoms, 40 k-points, spin-polarised): 55 s to 2.0 min each on 16 vCPUs (AMD EPYC), summing to 84 min.", "HSE06 single point (40 atoms, 6 k-points, spin-polarised): 17 min on 16 vCPUs (AMD EPYC).", "HSE06 DFPT permittivity and Born charges with their ground state (40 atoms, 6 k-points, spin-polarised): 98 min on 32 vCPUs (AMD EPYC).", "PBEsol+U single point, 3 runs (40 atoms, spin-polarised): from 20 s (18 k-points) to 45 s (64 k-points) on 16 vCPUs (AMD EPYC), summing to 97 s.", "PBEsol+U search for the lowest filling of the orbitals (40 atoms, 6 k-points, spin-polarised, light settings): 15 min on 4 vCPUs (AMD EPYC).", "PBEsol+U single point with band energies, 3 runs (40 atoms, 64 k-points, spin-polarised): from 55 s (bands at 10 k-points) to 88 s (bands at 42 k-points) on 16 vCPUs (AMD EPYC), summing to 3.5 min.", "PBEsol+U DFPT permittivity and Born charges with their ground state, 2 runs (40 atoms, spin-polarised): 7.0 min (6 k-points) and 31 min (24 k-points) on 16 vCPUs (AMD EPYC).", "Together these used 115 vCPU-hours."]}}